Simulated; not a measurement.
{"formula": "V2Ni3Pt4", "space_group": "C2/m", "property": "electric field gradients and quadrupole couplings", "method": {"name": "r²SCAN", "program": "our DFT code", "known_error": "These runs use's own PAW data, which differ from the ground state's."}, "notes": ["The gradients are for atoms at rest. Vzz is the tensor's principal value of largest size. A coupling is the size of eQVzz/h, for the isotope's tabulated quadrupole moment Q (Stone, IAEA, INDC(NDS)-0833, 2021). A site's number counts its element's sites in the structure's order.", "Spin–orbit coupling is left out, which can move the gradients at and beside Pt. In our tests it moved some heavy elements' by next to nothing, and Bi's in Bi₂Se₃ by over half."], "caution": "Some of these results are doubtful; see the notes after them.", "values": {"sites": {"V": {"Vzz_1e21_V_per_m2": 1.68, "asymmetry": 0.36, "isotope": "51V", "quadrupole_coupling_size_MHz": 2.11, "highest_NQR_line_MHz": 0.447}, "Ni1": {"Vzz_1e21_V_per_m2": -4.14, "asymmetry": 0.37, "isotope": "61Ni", "quadrupole_coupling_size_MHz": 16.2, "highest_NQR_line_MHz": 8.29}, "Ni2": {"Vzz_1e21_V_per_m2": -2.06, "asymmetry": 0.85, "isotope": "61Ni", "quadrupole_coupling_size_MHz": 8.07, "highest_NQR_line_MHz": 4.49}, "Pt1": {"Vzz_1e21_V_per_m2": -6.58, "asymmetry": 0.26, "Vzz_axis": "at 29° to its shortest bond (to Ni)"}, "Pt2": {"Vzz_1e21_V_per_m2": 7.36, "asymmetry": 0.38, "Vzz_axis": "at 46° to its shortest bond (to Ni)"}}}, "structure": {"cell": {"a": 8.365, "b": 3.761, "c": 7.862, "beta": 107.6}, "sites": [["V", "4i", 0.3273, 0, 0.7667], ["Ni", "2a", 0, 0, 0], ["Ni", "4i", 0.3314, 0, 0.45], ["Pt", "4i", 0.0104, 0, 0.3335], ["Pt", "4i", 0.3347, 0, 0.1115]], "relaxed_in": "r²SCAN", "starting_structure": "a calculated one from the Alexandria database"}, "ground_state": {"method": "r²SCAN", "program": "our DFT code", "energy_above_hull_meV_per_atom": 32, "magnetic_order": "none"}, "notes_on_the_results": {"notes": ["By Löwdin's projections in our DFT code, Pt1's d orbitals hold 8.92 electrons, and dxy + dx²−y² − (dxz + dyz)/2 − dz² is −0.02, with z along the axis of Vzz; Pt2's d orbitals hold 8.93 electrons, and dxy + dx²−y² − (dxz + dyz)/2 − dz² is −0.05, with z along the axis of Vzz. These counts move charge from anions to cations, so they compare only between sites with like neighbours, and to about 0.03 electron. A positive imbalance makes Vzz more positive, but uneven p orbitals, which aren't counted, often outweigh it.", "The gradient at Pt1 and Pt2 is what is left of large parts that cancel.", "The gradient at Ni1 and Ni2 is less sure than the known error says. In our repeats of gradients over 0.3 × 10²¹ V/m² that passed our other checks, our DFT code's and VASP's sizes differed by over a quarter at 17 of 48 sites of Ni, against 4% of the sites of most other elements.", "At V, Ni1 and Ni2, a coarser mesh of k-points may change the gradient by up to a quarter, or by 0.04 × 10²¹ V/m² where it is small.", "We haven't compared a gradient at Pt1 and Pt2 with measurement, so the known error doesn't cover it.", "Where the asymmetry is near 1, Vzz's sign and axis say little."]}, "run_times": {"this_property": ["Our DFT code, r²SCAN single point with electric field gradients (9 atoms, 3,456 k-points): 52 s on 16 vCPUs (Intel Xeon).", "Our DFT code, r²SCAN single point with electric field gradients on a coarser k-mesh as a check (9 atoms, 1,680 k-points): 2.4 min on 4 vCPUs (Intel Xeon).", "Our DFT code, r²SCAN single point (9 atoms, 768 k-points): 22 s on 16 vCPUs (AMD EPYC).", "Together these used 29 vCPU-minutes."]}}